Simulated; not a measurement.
{"film": "amorphous In–Ga–Zn oxide (In:Ga:Zn = 1:3:6)", "defect": "one H in an oxygen vacancy", "method": "Plane-wave PAW DFT in VASP 6.6.1, with the potentials In_d, Ga_d_GW, Zn, O and H, at 450 eV, in a periodic amorphous cell of about 72 metal atoms, made self-consistent at the one k-point (¼, ¼, ¼). Each run begins with a rough one in PBEsol, which in a charged cell gives a BRMIX warning, as it starts from neutral atoms. Every run is a single point at a structure that r²SCAN relaxed in our DFT code, in a cell that a learned potential had quenched. A defect's structure is a minimum from a search about one site. It needn't be the lowest there, nor its charge the stable one. The cell has one defect for about 100 O, and a uniform background cancels any charge. Its O are matched to the perfect film's by the least movement, which also names any vacant site, and a distance from the defect is from the nearest of that site and its H. r²SCAN and LAK are meta-GGAs, and HSE06 is a screened hybrid. A quadrupole coupling, as NMR sees it, is C_Q = eQV_zz/h, where V_zz is the largest principal value in size of the electric field gradient at the nucleus, with the atoms at rest and no spin. η is that tensor's asymmetry, from 0 to 1, and near 1 the sign of C_Q means little. Q is 2.85783 for ²H, −25.58 for ¹⁷O, 772 for ¹¹⁵In, 107 for ⁷¹Ga and 122 for ⁶⁷Zn, in mb (Pyykkö, Mol. Phys. 116, 1328, 2018), the last good to 8%. The cores are frozen, so their polarisation is left out. The atoms described are any H, any hydroxyl's O, the nearest metal to any H on metal and, where electrons are trapped, the nearby metal or pair of metals whose spheres gain most s electrons in r²SCAN. Beside an H, those must also match the metals that hold the electrons in our DFT code. If that leaves no O or no metal, the most changed one is added, which is that within 4 Å whose 1s level the defect moves most, up or down. In, Ga and Zn count as bonded to O within 2.65, 2.35 and 2.5 Å, and to H within 2.45, 2.2 and 2.25, and H to O within 1.3.", "film's_making": "The film is modelled by 8 cubic, periodic and stoichiometric cells of 154 atoms, with no surface and no hydrogen of their own. A learned potential cooled each from a melt, at 10 K/ps from 1,900 to 700 K, at no pressure. r²SCAN relaxed the cells to zero pressure, though a cube keeps a shear stress of about 1 GPa, and aged them: it put a vacancy (neutral, and +2) or a proton at each O, or a hydride beside each metal atom, relaxed, undid that and relaxed again, and kept any form that was over 0.04 eV lower with no O–O or metal–metal bond. A wider search can still find lower ones. A sputtered or ALD film isn't made so, and its structure may differ.", "known_errors": "Against PySCF's r²SCAN with all electrons in 11 small molecules, the gradients at In, Ga and Zn were on average 10 to 12% too small with the usual potentials, and 2 to 4% with semicore ones, which free the next s and p shells. With either they were about 4% too small at O, and 3% too large at H. In four cells of amorphous InGaZnO₄, semicore potentials raised In's by 10%, Ga's by 9% and Zn's by 4%. No value here is corrected for that. In five defects' cells with the usual potentials, a cutoff of 600 eV or four k-points moved an element's in r²SCAN by under 1% on average. No larger cell was tried, and no second code has repeated a film.", "lab_check": "Against seven measured couplings of Zn, Ga and O in crystalline oxides and hydroxides, r²SCAN's median miss was 20%, which misses our bar of 15%, LAK's 20% and HSE06's 18%. r²SCAN's were 20 to 26% too small at three Ga, 43% at the one Zn, and up to 17% too large at three O. With semicore potentials, which we tried afterwards, its median miss was 18%. We found none at In or H, or in a film.", "series": "Quadrupole couplings: single H atoms in oxygen vacancies in amorphous In–Ga–Zn oxide (In:Ga:Zn = 1:3:6)", "cell": {"name": "cell 4, site 91", "atoms_with_no_defect": "In7 Ga21 Zn42 O84", "side_Å": 12.47, "film's_density_g/cm³": 5.44}, "charge": "−1", "hydrogen_is": "H on metal", "metals_about_the_vacant_site_in_the_perfect_film": "In2GaZn", "atoms_within_4_Å_of_the_defect_or_described_below,_by_their_numbers_in_this_cell,_xyz_in_Å": "the vacant site: 0.36 0.22 -0.90; H 153: 0.00 0.00 0.00; In 3: -1.56 0.51 -0.64; Zn 56: 1.13 -1.53 -0.30; O 89: 1.78 -1.05 -2.03; O 81: -0.89 0.63 -2.71; O 133: -0.53 -2.34 0.17; O 101: 1.24 1.28 1.64; Ga 26: 0.53 -0.37 -3.36; In 4: 1.50 2.39 -0.19; O 105: -0.63 2.59 -0.26; O 132: 2.11 2.05 -2.51; Zn 59: 3.20 0.42 -2.04; O 102: -2.35 -0.54 2.07; O 109: 3.36 1.16 -0.21; O 144: -2.65 -1.27 -1.52; In 6: 2.94 0.00 1.57; In 5: -1.01 -2.19 2.30; O 78: 2.67 -1.89 0.76; Zn 50: -1.27 -2.71 -1.70; Zn 57: -1.25 0.71 3.14; O 97: -0.23 -2.13 -3.40; O 114: -3.34 1.49 -0.59; Ga 13: -1.57 2.03 -3.70; In 2: 2.57 -0.37 -4.96", "about_this_form": ["This form is a minimum in r²SCAN, but not in HSE06. Relaxing it in HSE06 in our DFT code led to another structure, with a move of 0.6 Å. All values here, HSE06's included, are at r²SCAN's structure.", "A wider search in r²SCAN has since found a lower form at this site and charge.", "Its H is bonded as at charge +1, and metals nearby trap the two further electrons. Except in Ga-rich films with no In, such forms nearly always lie over their site's form at +1 in HSE06, even with the Fermi level at the conduction edge.", "The film doesn't go back once this defect is undone, so its changes include a lasting rearrangement."], "nuclei": [{"nucleus": "²H of atom 153", "is": "an H on metal", "neighbours_(and_how_many_O_each_metal_has)": "In at 1.76 Å (4 O), Zn at 1.93 Å (3 O); nearest O at 2.41 and 2.43 Å", "C_Q_MHz": {"r²SCAN": 0.061, "LAK": 0.064, "HSE06": 0.063}, "η": {"r²SCAN": 0.12, "LAK": 0.13, "HSE06": 0.1}}, {"nucleus": "¹⁷O of atom 89", "is": "the most changed O within 4 Å", "neighbours_(and_how_many_O_each_metal_has)": "Zn at 1.92 Å (3 O), Ga at 1.95 Å (3 O), Zn at 2.03 Å (4 O), In at 2.33 Å (6 O)", "from_the_defect_Å": 2.22, "in_the_perfect_film": "Zn at 1.93 Å (4 O), Zn at 1.99 Å (4 O), Ga at 2.06 Å (5 O), In at 2.12 Å (6 O)", "moved_from_there_Å": 0.38, "in_the_perfect_film_in_r²SCAN": {"C_Q_MHz": -1.71, "η": 0.38}, "C_Q_MHz": {"r²SCAN": -1.09, "LAK": -1.0, "HSE06": -1.1}, "η": {"r²SCAN": 0.62, "LAK": 0.56, "HSE06": 0.73}}, {"nucleus": "¹¹⁵In of atom 3", "is": "the nearest metal to an H on metal", "neighbours": "O at 2.03, 2.17, 2.26 and 2.32 Å; H at 1.76 Å; nearest metal Zn at 3.38 Å", "from_the_defect_Å": 1.76, "in_the_perfect_film": "O at 2.03, 2.08, 2.19, 2.46, 2.48 and 2.50 Å; nearest metal Ga at 3.16 Å", "moved_from_there_Å": 0.26, "in_the_perfect_film_in_r²SCAN": {"C_Q_MHz": -378, "η": 0.84}, "C_Q_MHz": {"r²SCAN": -414, "LAK": -412, "HSE06": -435}, "η": {"r²SCAN": 0.36, "LAK": 0.36, "HSE06": 0.37}}, {"nucleus": "⁷¹Ga of atom 26", "is": "a metal with a share of the trapped electrons", "neighbours": "O at 1.86, 1.91 and 1.95 Å; nearest metal In at 2.60 Å", "from_the_defect_Å": 2.54, "in_the_perfect_film": "O at 1.82, 1.92, 1.94, 1.95 and 2.06 Å; nearest metal Zn at 2.87 Å", "moved_from_there_Å": 0.6, "s_electrons_gained_in_r²SCAN": 0.16, "in_the_perfect_film_in_r²SCAN": {"C_Q_MHz": -11.0, "η": 0.36}, "C_Q_MHz": {"r²SCAN": -20.7, "LAK": -22.4, "HSE06": -21.8}, "η": {"r²SCAN": 0.96, "LAK": 0.9, "HSE06": 0.94}}, {"nucleus": "¹¹⁵In of atom 2", "is": "a metal with a share of the trapped electrons", "neighbours": "O at 2.05, 2.15, 2.21 and 2.24 Å; nearest metal Ga at 2.60 Å", "from_the_defect_Å": 4.67, "in_the_perfect_film": "O at 2.05, 2.09, 2.09, 2.22 and 2.31 Å; nearest metal Zn at 3.12 Å", "moved_from_there_Å": 0.25, "s_electrons_gained_in_r²SCAN": 0.09, "in_the_perfect_film_in_r²SCAN": {"C_Q_MHz": 319, "η": 0.81}, "C_Q_MHz": {"r²SCAN": -159, "LAK": 157, "HSE06": -166}, "η": {"r²SCAN": 0.88, "LAK": 0.95, "HSE06": 0.97}}], "other_atoms_within_4_Å": {"columns": "the atom (and its neighbours), its distance from the defect in Å, C_Q in MHz in the perfect film in r²SCAN, the same here in r²SCAN, LAK and HSE06, and η here in r²SCAN", "rows": ["Zn 56 (3 O and 1 H, was 4 O) 1.93 34.1 42.0 42.3 42.6 0.23", "O 81 (InGa2, was InGa2Zn) 2.24 2.61 4.49 4.18 4.73 0.43", "O 133 (InGaZn2) 2.41 -2.88 -2.90 -2.81 -3.02 0.88", "O 101 (In2Zn) 2.43 -2.85 3.35 3.10 3.55 0.67", "In 4 (6 O) 2.55 182 187 184 197 0.73", "O 105 (In2GaZn) 2.65 -2.36 1.63 1.54 1.75 0.45", "O 132 (InGaZn2, was InGaZn) 3.00 4.86 2.82 2.59 2.99 0.58", "Zn 59 (4 O) 3.07 18.8 -16.5 -16.7 -17.1 0.62", "O 102 (InGaZn, was In2GaZn) 3.18 -3.53 -3.77 -3.55 -3.96 0.93", "O 109 (In2Zn2) 3.22 -1.48 -0.70 -0.67 -0.74 0.52", "O 144 (InZn3) 3.31 -1.81 -2.40 -2.31 -2.44 0.75", "In 6 (5 O) 3.33 242 229 227 242 0.47", "In 5 (5 O) 3.33 200 -209 -205 -222 0.92", "O 78 (InZn2) 3.36 4.71 4.79 4.44 5.02 0.76", "Zn 50 (4 O, was 6 O) 3.44 -16.9 -17.0 -17.3 -17.4 0.65", "Zn 57 (4 O) 3.45 43.1 51.8 52.8 51.9 0.15", "O 97 (InGaZn2) 3.48 -2.46 1.32 1.22 1.45 0.92", "O 114 (InGaZn) 3.71 6.22 6.07 5.71 6.28 0.47", "Ga 13 (4 O) 3.85 18.0 17.3 17.2 17.9 0.14"]}, "run_times": ["r²SCAN ground state, with core levels and field gradients, in VASP, 2 runs (154 atoms): 466 to 477 s each on 16 vCPUs (AMD EPYC, Intel Xeon).", "LAK ground state, with core levels and field gradients, in VASP (154 atoms): 558 s on 16 vCPUs (Intel Xeon).", "HSE06 ground state, with core levels and field gradients, in VASP (154 atoms): 3,680 s on 16 vCPUs (AMD EPYC)."]}